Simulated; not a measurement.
{"formula": "LaSc2NiRh2Sn3", "space_group": "Amm2", "property": "relaxed structure and formation energy", "method": {"name": "r²SCAN", "program": "dft", "known_error": "On alloys and other crystals with few anions or none in our tests, it missed measured formation enthalpies by 0.05 eV per atom and volumes by 1.5% on average. Its competing phases and elements may have used any of our builds. Put on one zero, their energies agreed within 0.13 meV per atom in nine of ten, but about one magnetic run in fifty ended in another state."}, "notes": ["A learned potential took the relaxation's first steps, and DFT finished it. No distortion of lower symmetry was looked for, except any that an order of spins or orbitals brings, so the crystal may be unstable against one.", "The values with spin–orbit coupling rest on a further run, with no atom moved. All the others leave it out.", "The hull is built from a list of measured and predicted phases of these elements, in the same method. Most of those were relaxed by a learned potential and then loosely by DFT, which in a few left the potential's cell as it was.", "In our tests the cohesive energies of 22 transition metals missed by 0.4 eV per atom on average, and a compound carries its elements' errors in proportion.", "The states at the Fermi level are averaged over about 0.1 eV.", "A label such as Sn1 counts that element's sites, in the structure's order.", "Our list of phases has no other structure of this formula, so none was compared.", "r²SCAN puts grey tin, the reference for Sn, about 0.1 eV per atom too far below white tin, the metal (against the real difference in Mehl et al., arXiv:2010.07168). So a metal's formation energy can be about 0.1 eV too high for each Sn atom, as our fit to measured intermetallics also finds, with a wide scatter. That changes its energy above the hull only where elemental Sn is a competing phase."], "structure": {"cell": {"a": 3.671, "b": 12.952, "c": 7.508}, "sites": [["La", "2a", 0, 0, 0], ["Sc", "4d", 0, 0.2024, 0.3871], ["Ni", "2a", 0, 0, 0.5872], ["Rh", "4e", 0.5, 0.171, 0.0849], ["Sn", "2b", 0.5, 0, 0.3444], ["Sn", "4e", 0.5, 0.1342, 0.7089]], "relaxed_in": "r²SCAN", "before_relaxation": {"source": "a calculated one from the Open Quantum Materials Database", "space_group": "Amm2", "cell": {"a": 3.681, "b": 13.072, "c": 7.538}, "sites": [["La", "2a", 0, 0, 0], ["Sc", "4d", 0, 0.2018, 0.3889], ["Ni", "2a", 0, 0, 0.587], ["Rh", "4e", 0.5, 0.1707, 0.0901], ["Sn", "2b", 0.5, 0, 0.3432], ["Sn", "4e", 0.5, 0.1341, 0.7121]]}}, "values": {"formation_energy_eV_per_atom": -0.769, "energy_above_hull_meV_per_atom": 94, "cohesive_energy_eV_per_atom": 4.91, "band_gap_eV": 0.0, "states_at_fermi_level_per_eV_per_atom": 0.45, "unenhanced_sommerfeld_coefficient_mJ_per_K2_per_mol_of_atoms": 1.05, "density_g_per_cm3": 7.9, "volume_Å3_per_atom": 19.84, "magnetic_order": "none", "formation_energy_with_spin_orbit_eV_per_atom": -0.768, "band_gap_with_spin_orbit_eV": 0.0, "states_at_fermi_level_with_spin_orbit_per_eV_per_atom": 0.45, "dimensions_of_bonding": 3, "is_polar": true, "nearest_neighbours_Å": {"Ni–Sn": 2.59, "Rh–Sn": 2.69, "Sc–Rh": 2.88, "La–Rh": 2.95}, "neighbours": {"La": "4 Rh at 2.95 Å, 1 Ni at 3.10 Å, 6 Sn (2 at 3.17 and 4 at 3.34 Å) and 2 La at 3.67 Å", "Sc": "4 Rh (2 at 2.88 and 2 at 2.95 Å), 1 Ni at 3.02 Å, 6 Sn (2 at 3.10, 2 at 3.16 and 2 at 3.22 Å) and 2 Sc at 3.67 Å", "Ni": "6 Sn (2 at 2.59 and 4 at 2.69 Å), 2 Sc at 3.02 Å and 1 La at 3.10 Å", "Rh": "3 Sn (1 at 2.69, 1 at 2.86 and 1 at 2.95 Å), 4 Sc (2 at 2.88 and 2 at 2.95 Å) and 2 La at 2.95 Å", "Sn1": "2 Ni at 2.59 Å (90° apart), 2 Rh at 2.95 Å, 2 La at 3.17 Å, 4 Sc at 3.22 Å and 2 Sn at 3.24 Å", "Sn2": "2 Ni at 2.69 Å, 2 Rh at 2.69 and 2.86 Å, 4 Sc (2 at 3.10 and 2 at 3.16 Å), 1 Sn at 3.24 Å and 2 La at 3.34 Å"}, "shortest_distances_of_other_pairs_Å": {"Ni–Ni": 3.67, "Rh–Rh": 3.67, "La–Sc": 3.91}, "lowest_mixture_of_other_formulas": [{"formula": "Sc2Rh3Sn2", "space_group": "R3m", "share_of_atoms": 0.518, "formation_energy_eV_per_atom": -0.962, "structure_is_by_analogy": true}, {"formula": "LaSn", "space_group": "Cmcm", "share_of_atoms": 0.185, "formation_energy_eV_per_atom": -0.919, "structure_is_from": "the Materials Project"}, {"formula": "Sc3Ni4Sn3", "space_group": "P3m1", "share_of_atoms": 0.185, "formation_energy_eV_per_atom": -0.634, "structure_is_from": "our own calculations"}, {"formula": "LaScNi2Sn2", "space_group": "P-3m1", "share_of_atoms": 0.111, "formation_energy_eV_per_atom": -0.695, "structure_is_by_analogy": true}], "energy_above_that_mixture_meV_per_atom": 94}, "notes_on_the_results": {"notes": ["The formation energy is relative to double hcp La, hcp Sc (ferromagnetic in r²SCAN, unlike the real metal; the moments lower that metal by about 40 meV per Sc atom), ferromagnetic fcc Ni, fcc Rh and grey Sn.", "No lower state came from starting with parallel spins."]}, "run_times": {"relaxation_and_ground_state": ["The learned potential PET-OMat, first guess at the structure, which DFT may not use (9 atoms): 9 s on 4 vCPUs (AMD EPYC).", "r²SCAN single point, 5 runs (9 atoms): from 12 s (168 k-points, light settings) to 41 s (168 k-points, spin-polarised, light settings) on 4 vCPUs (AMD EPYC), summing to 2.0 min.", "r²SCAN relaxation (9 atoms, 224 k-points, 5 steps): 15 s on 16 vCPUs (AMD EPYC).", "r²SCAN single point with band energies (9 atoms, 256 k-points, bands at 217 k-points): 16 s on 16 vCPUs (AMD EPYC).", "r²SCAN single point with density of states (9 atoms, 128 k-points, 1,024-point k-mesh for the density of states): 15 s on 16 vCPUs (AMD EPYC).", "r²SCAN+SOC single point with density of states (9 atoms, 128 k-points, 1,024-point k-mesh for the density of states): 47 s on 16 vCPUs (AMD EPYC).", "Together these used 33 vCPU-minutes."]}}